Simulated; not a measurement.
{"formula": "SrAu2SiSe4", "space_group": "I222", "property": "spin–orbit splittings at the band edges", "method": {"name": "r²SCAN with spin–orbit coupling", "program": "dft", "known_error": "In our tests on 11 semiconductors with no atom heavier than tellurium, r²SCAN's split-off energies were typically 5% under the measured ones (in Carrier and Wei, arXiv:cond-mat/0403409), while its gaps are usually too narrow, and its spin splittings have had only one test against measurement (Sakano et al., arXiv:1205.3005)."}, "notes": ["The bands, and so the gap, were made self-consistent with spin–orbit coupling, with no atom moved.", "Coordinates of k are in the reciprocal axes of the conventional cell."], "caution": "The crystal's structure or ground state is in some doubt; see the notes after the results.", "structure": {"cell": {"a": 6.576, "b": 7.699, "c": 8.185}, "sites": [["Sr", "2a", 0, 0, 0], ["Au", "4h", 0.5, 0.3099, 0], ["Si", "2d", 0, 0.5, 0], ["Se", "8k", 0.1938, 0.3285, 0.1693]], "relaxed_in": "r²SCAN+rVV10", "starting_structure": "a calculated one, made by putting other elements into a structure from the Materials Project or the Crystallography Open Database and relaxing it with the learned potential PET-OMat"}, "values": {"r²SCAN_gap_without_the_coupling_eV": 0.97, "r²SCAN_gap_with_the_coupling_eV": 0.92, "valence_top_at": "near k = (0.06, 0, 1)", "conduction_bottom_at": "Γ", "valence_spin_splitting_meV": 22, "valence_spin_splitting_coefficient_α_eV_Å": 0.29, "conduction_spin_splitting_meV": 0, "conduction_spin_splitting_coefficient_α_eV_Å": 0.2}, "ground_state": {"method": "r²SCAN+rVV10", "program": "dft", "energy_above_hull_meV_per_atom": 49, "magnetic_order": "none"}, "notes_on_the_results": {"notes": ["Without the coupling, neither edge is a threefold level that lies clear of the other bands, so no split-off energy is given.", "Spins at the valence edge: the band's two branches lie 22 meV apart. The edge lies 0.057 Å⁻¹ from the zone-boundary point k = (0, 0, 1), where time reversal makes them meet, and 6.8 meV higher than the band there. Near that point they part by 2αk, with a linear coefficient α of 0.29 eV Å along [0 0 1] and 0.20 across it. The edge's offset is partly in a direction with less splitting, and parts the levels only as 0.039 Å⁻¹ would at the largest α. The spins point towards the point or away from it, in a radial pattern, one way where k lies along [0 0 1] and the other way where it lies across that. Their component along any one axis makes up at most 56% of their squared length, with each direction of k weighted by its splitting squared. Rashba's pattern makes up 0% of the spins' squared length, with the same weights.", "Spins at the conduction edge: the band's two branches lie within 1 meV of each other. Near Γ they part by 2αk, with a linear coefficient α of 0.20 eV Å across [0 1 0] and next to nothing along it. The spins turn the opposite way to k as k goes round the point, in Dresselhaus's pattern. Their component along any one axis makes up at most 57% of their squared length, with each direction of k weighted by its splitting squared. Rashba's pattern makes up 0% of the spins' squared length, with the same weights.", "The remaining notes are on the crystal's structure and ground state.", "At its size, the gap in r²SCAN+rVV10 is typically 20 to 40% too narrow, by our tests, and can be under half the real one."]}, "run_times": {"this_property": ["r²SCAN single point, 2 runs (8 atoms): 11 s (45 k-points) and 21 s (192 k-points) on 4 vCPUs (AMD EPYC).", "r²SCAN single point with band energies, 2 runs (8 atoms, 108 k-points): 20 s (bands at 8 k-points) and 38 s (bands at 95 k-points) on 4 vCPUs (AMD EPYC).", "r²SCAN+SOC single point with band energies (8 atoms, 4×4×4 k-mesh, with a search for the band edges over many further k-points): 28 s on 16 vCPUs (AMD EPYC).", "Together these used 13 vCPU-minutes."]}}